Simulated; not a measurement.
{"formula": "K2Pd3S4", "space_group": "Fddd", "property": "spin–orbit splittings at the band edges", "method": {"name": "r²SCAN with spin–orbit coupling", "program": "dft", "known_error": "In our tests on 11 semiconductors with no atom heavier than tellurium, r²SCAN's split-off energies were typically 5% under the measured ones (in Carrier and Wei, arXiv:cond-mat/0403409), while its gaps are usually too narrow, and its spin splittings have had only one test against measurement (Sakano et al., arXiv:1205.3005)."}, "notes": ["The bands, and so the gap, were made self-consistent with spin–orbit coupling, with no atom moved.", "The crystal has an inversion, which with time reversal keeps every level twofold, so no band's spins are split.", "Coordinates of k are in the reciprocal axes of the conventional cell.", "The remaining notes are on the crystal's structure and ground state.", "The gap in r²SCAN is typically 20 to 30% too narrow, by our tests."], "caution": "Some of these results are doubtful; see the notes after them.", "structure": {"origin_choice": 2, "cell": {"a": 6.12, "b": 10.704, "c": 25.839}, "sites": [["K", "16g", 0.125, 0.125, 0.5467], ["Pd", "8a", 0.125, 0.125, 0.125], ["Pd", "16g", 0.125, 0.125, 0.3742], ["S", "32h", 0.1192, 0.2912, 0.0651]], "relaxed_in": "r²SCAN", "starting_structure": "a calculated one from the Materials Project"}, "values": {"r²SCAN_gap_without_the_coupling_eV": 1.36, "r²SCAN_gap_with_the_coupling_eV": 1.35, "valence_top_at": "near k = (0, 0, 0.33)", "conduction_bottom_at": "near k = (0.22, 0.65, 0.04)", "valence_spin_splitting_meV": 0, "valence_spin_splitting_coefficient_α_eV_Å": 0, "conduction_spin_splitting_meV": 0, "conduction_spin_splitting_coefficient_α_eV_Å": 0}, "ground_state": {"method": "r²SCAN", "program": "dft", "energy_above_hull_meV_per_atom": 0, "magnetic_order": "none"}, "notes_on_the_results": {"notes": ["Without the coupling, the valence edge at Γ has three levels within 80 meV. With it, the second pair of levels there lies 42 meV lower than the first, and the third 109 meV lower. The closest fit to one threefold level has a split-off energy of 71 meV. That doesn't count as a value, since without the coupling another level lies only 76 meV beyond them, and may be among those pairs.", "Without the coupling, the conduction edge isn't a threefold level that lies clear of the other bands, so it gets no split-off energy."]}, "run_times": {"this_property": ["r²SCAN+SOC single point with band energies (18 atoms, 30 k-points, with a search for the band edges over many further k-points): 21 s on 16 vCPUs (AMD EPYC)."]}}